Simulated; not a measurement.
{"formula": "Na2PmYTe4", "space_group": "P2/m", "property": "orbital make-up of the electronic states", "method": {"name": "r²SCAN+rVV10, with Löwdin's projections of the states", "program": "our DFT code", "known_error": "In our tests on 61 crystals, our DFT code and VASP agreed within 0.05 eV on a centre and 1 point on a share nine times in ten, but another choice of orbitals often changes a share by 10 to 60% of itself, and typically moves a centre by 0.1 eV, or by 0.3 for an early metal's d and 0.7 for a metal's p."}, "notes": ["Our DFT code projects the states on free atoms' orbitals, made orthogonal by Löwdin's method, and our own script averages over energy, so counts and shares are approximate.", "A shell's centre is the mean energy of the middle 80% of its filled states, over all its element's atoms, and its marks are the means around their 10% and 90% points. Its count includes its share of the bonds, so a formally empty shell has one too.", "Energies are from the valence-band top, and states are counted down to −17 eV. A shell may have gaps between its marks, so its centre is a mean and needn't be a level. Weight in a distant band can pull a mark far out, and the centre too.", "The shares of the highest filled and the lowest empty state are means over any states that are degenerate with them. Those within 0.3 eV can differ, since a flatter band nearby can outweigh that state.", "The rest of the states lies in shells that aren't named, such as most elements' outer s, or in no orbital, as between the atoms. Most metals' empty p shells aren't projected on, so their neighbours' counts and shares take in part of that weight.", "The d shells of Pm and Y are wide enough to take in part of the neighbours' states, so their weight in the filled states can be too high.", "These states are calculated without spin–orbit coupling, which would split Te 5p.", "The remaining notes are on the crystal's structure and ground state.", "Pm is calculated as trivalent, with its 4f electrons held in the core, so their moment and levels are left out. Its PAW file is pslibrary's, regenerated with an added f projector that was set by agreement with VASP.", "The gap in r²SCAN+rVV10 is typically 20 to 30% too narrow, by our tests.", "With spin–orbit coupling a gap in r²SCAN+rVV10 is usually too narrow, so it needn't be nearer the real one than the gap without.", "The ground state's values with spin–orbit coupling are our DFT code's without it, plus the changes that VASP finds in r²SCAN, since our DFT code can't add it with our PAW files that hold 4f electrons in the core."], "caution": "The crystal's structure or ground state is in some doubt; see the notes after the results.", "structure": {"cell": {"a": 7.694, "b": 4.445, "c": 7.863, "beta": 109.04}, "sites": [["Na", "1a", 0, 0, 0], ["Na", "1e", 0.5, 0.5, 0], ["Pm", "1f", 0, 0.5, 0.5], ["Y", "1g", 0.5, 0, 0.5], ["Te", "2m", 0.2516, 0, 0.7402], ["Te", "2n", 0.2592, 0.5, 0.2628]], "relaxed_in": "r²SCAN+rVV10", "starting_structure": "a calculated one from the Alexandria database"}, "values": {"filled_shells": {"Pm 5d": {"electrons_per_atom": 1.9, "centre_eV": null, "lower_mark_eV": null, "upper_mark_eV": -1.2}, "Y 4d": {"electrons_per_atom": 1.8, "centre_eV": null, "lower_mark_eV": null, "upper_mark_eV": -1.2}, "Te 5s": {"electrons_per_atom": 1.7, "centre_eV": -10.21, "lower_mark_eV": -10.5, "upper_mark_eV": -9.7}, "Te 5p": {"electrons_per_atom": 4.8, "centre_eV": -1.77, "lower_mark_eV": -3.0, "upper_mark_eV": -0.7}}, "shares_within_0.3_eV_of_the_valence_band_top_percent": {"Te 5p": 96, "Pm 5d": 2, "Y 4d": 1, "the rest": 1}, "shares_within_0.3_eV_of_the_conduction_band_bottom_percent": {"Pm 5d": 45, "Y 4d": 36, "Te 5p": 9, "the rest": 9}, "shares_of_the_highest_filled_state_percent": {"Te 5p": 99, "the rest": 1}, "shares_of_the_lowest_empty_state_percent": {"Pm 5d": 42, "Y 4d": 42, "Te 5p": 7, "the rest": 9}}, "ground_state": {"method": "r²SCAN+rVV10", "program": "our DFT code", "energy_above_hull_meV_per_atom": 2, "magnetic_order_without_4f_moments": "none"}, "notes_on_the_results": {"notes": ["Part of Pm 5d lies far down, among the s bands, which pull its lower mark down to −8.3 eV, and can pull its centre too, which comes out at −2.44 eV, so neither is given as a value.", "Part of Y 4d lies far down, among the s bands, which pull its lower mark down to −8.5 eV, and can pull its centre too, which comes out at −2.44 eV, so neither is given as a value.", "The remaining notes are on the crystal's structure and ground state.", "The ground state's band edges weren't searched for again with spin–orbit coupling, so its gap with that may be too wide."]}, "run_times": {"this_property": ["Our DFT code, r²SCAN+rVV10 single point with density of states (8 atoms, 96 k-points, 832-point k-mesh for the density of states): 26 s on 16 vCPUs (Intel Xeon)."]}}